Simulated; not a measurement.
{"material": "amorphous Si₆₅Mg₃₅ oxynitride with 17% N", "family": "silicate glasses and oxynitrides", "design": {"base": "Si", "second": "Mg", "second_percent": 35, "third": null, "third_percent": 0, "fourth": null, "fourth_percent": 0, "nitrogen": 17}, "nominal_atomic_percent": {"Mg": 13.88, "N": 10.26, "O": 50.07, "Si": 25.79}, "method": "One cell of this glass, which learned potentials quenched from the melt and DFT then relaxed. One cell's values scatter about the glass's. Springs kept the hot anions from pairing. So fast a quench leaves more disorder than a real glass has, and the composition may really crystallise or unmix. VASP then calculated the cells in r²SCAN+rVV10 at one k-point, without spin. A cell counts as relaxed if no force is over 0.15 eV/Å. A learned potential proposes how the ions follow a strain or a field, and directions in which it slides are pinned. That can leave one cell's modulus a fifth too high. The moduli are Voigt's averages, an upper bound. Neighbours are counted within 1.32 times the cation's usual distance to its three nearest anions, and their means are over the cations. The mean bond length averages each kind of bond's median. The formation energy is from the elements' crystals and molecules, whose runs had their own cutoff and k-meshes, with no correction. The electrons' responses are plain r²SCAN's. The spectrum is of independent electrons on a finer mesh, with the empty bands raised by HSE06's shift. Tauc's line is fitted where α is 30,000 to 200,000 per cm, and no gap is given where it ends well below the cells' lowest transitions. The index is at 633 nm, from ε∞ in a finite field, with that spectrum's dispersion.", "check_against_measurements": {"summary": "Against measurements on dense films and bulk glasses of oxides and oxynitrides, this method's mean error, and its root-mean-square error in a change, were: density 1% low and 5% (45 cases); Young's modulus 18% low and 21% (29 cases); index 1% high and 3% (34 cases); dielectric constant κ 3% low and 37% (76 cases); Tauc gap 13% low and 23% (31 cases, and 1 with no value). Over amorphous materials of all sorts, they were 1% high and 2% for 50 bond lengths, and 1% high and 13% for 53 coordination numbers. No formation energy or thermal conductivity was compared.", "properties": {"density": {"bar": "met", "least_change_taken_as_resolved": "12%"}, "Young's modulus": {"bar": "missed, with an error in a change of 21% (23% among films), against a bar of 11% and 64% for predicting no change", "least_change_taken_as_resolved": "26%"}, "refractive index": {"bar": "missed, with an error in a change of 4.1% among films, against a bar of 3.5% and 19% for predicting no change", "least_change_taken_as_resolved": "7%"}, "dielectric constant κ": {"bar": "missed, with an error in a change of 37% (45% among films), against a bar of 15% and 90% for predicting no change", "least_change_taken_as_resolved": "57%"}, "Tauc gap": {"bar": "missed, with an error in a change of 23%, against a bar of 9% and 39% for predicting no change", "least_change_taken_as_resolved": "26%"}, "mean bond length": {"bar": "missed, with an error in a change of 2.7% among films, against a bar of 2% and 22% for predicting no change", "least_change_taken_as_resolved": "4%"}, "mean coordination number": {"bar": "missed, with an error in a change of 13% (15% among films), against a bar of 10% and 69% for predicting no change", "least_change_taken_as_resolved": "17%"}}}, "atoms_in_the_cell": {"Mg": 14, "N": 10, "O": 51, "Si": 26}, "density_g_per_cm3": 2.813, "mean_coordination": 4.25, "mean_bond_length_angstrom": 1.801, "formation_energy_ev_per_atom": -2.61, "static_dielectric_constant": 7.588, "refractive_index": 1.658, "tauc_gap_ev": 5.641, "electronic_dielectric_constant": 2.704, "hse06_gap_between_levels_at_gamma_ev": 4.655, "failures": ["It gave no elastic constants. They came out unstable, which this method's noise can cause."], "structure_from_the_learned_potential": {"cubic_cell_side_angstrom": 10.646, "positions_angstrom": {"Mg": [[8.142, 1.534, 1.12], [2.498, 2.828, 3.222], [6.755, 6.853, 6.186], [7.949, 3.263, 9.525], [8.599, 6.481, 0.515], [2.497, 9.465, 5.942], [10.131, 4.045, 1.7], [9.709, 9.416, 10.253], [5.431, 4.846, 10.538], [8.498, 9.585, 5.436], [0.793, 7.086, 0.694], [7.513, 7.295, 3.512], [2.287, 2.939, 7.978], [5.137, 1.515, 8.739]], "N": [[1.116, 2.098, 4.457], [4.012, 3.544, 0.711], [1.459, 3.661, 9.798], [8.555, 3.309, 2.76], [0.576, 1.977, 7.24], [2.937, 10.003, 4.036], [1.373, 3.275, 1.641], [2.321, 5.838, 0.967], [9.561, 3.538, 5.619], [0.437, 10.057, 2.994]], "O": [[10.232, 5.469, 0.031], [1.516, 0.998, 10.61], [1.888, 7.678, 2.754], [8.44, 6.755, 5.035], [9.628, 3.934, 8.54], [6.662, 8.915, 5.842], [4.268, 0.865, 10.637], [4.761, 3.635, 4.544], [9.419, 8.447, 6.722], [3.215, 1.366, 8.489], [2.933, 9.51, 1.383], [8.502, 9.057, 3.479], [4.431, 7.446, 1.882], [7.165, 2.515, 4.869], [5.93, 4.632, 2.478], [3.05, 6.278, 6.856], [7.858, 9.374, 9.341], [0.199, 10.252, 8.552], [9.062, 10.47, 1.191], [8.809, 0.38, 7.235], [2.661, 9.637, 9.394], [4.179, 9.734, 6.685], [6.245, 1.94, 1.335], [0.439, 6.484, 5.754], [7.086, 6.994, 10.204], [7.437, 3.742, 7.348], [3.541, 5.51, 3.39], [9.837, 2.512, 0.318], [0.27, 10.434, 5.725], [1.561, 4.192, 6.285], [9.288, 1.121, 4.244], [7.821, 1.331, 9.577], [5.875, 8.189, 8.12], [5.928, 3.357, 9.167], [7.516, 4.391, 0.448], [5.655, 5.488, 7.194], [6.276, 0.1, 7.84], [5.125, 0.924, 4.657], [3.853, 1.517, 2.53], [9.794, 8.078, 1.329], [5.239, 9.912, 2.507], [0.53, 8.164, 9.797], [0.885, 5.76, 8.277], [8.206, 5.935, 2.316], [8.928, 5.881, 7.212], [5.893, 6.282, 4.465], [5.422, 9.028, 0.001], [3.936, 4.054, 7.835], [4.341, 6.128, 9.427], [5.405, 2.455, 6.757], [1.636, 8.416, 7.266]], "Si": [[2.861, 0.528, 9.807], [7.505, 4.471, 2.087], [1.336, 8.984, 8.683], [6.492, 8.323, 9.625], [5.612, 2.362, 5.153], [0.209, 4.742, 9.335], [1.494, 5.802, 6.761], [9.56, 6.998, 6.146], [4.121, 5.684, 7.941], [8.911, 4.269, 7.041], [4.521, 8.997, 1.352], [5.65, 9.405, 6.996], [0.554, 2.917, 5.841], [10.508, 0.496, 7.215], [2.021, 9.35, 2.799], [7.776, 0.174, 8.504], [4.283, 0.189, 3.484], [0.263, 0.646, 4.264], [2.468, 4.2, 0.624], [5.74, 3.845, 7.617], [3.061, 6.589, 2.234], [4.681, 2.056, 1.133], [9.559, 9.406, 2.309], [8.674, 2.69, 4.332], [0.802, 2.417, 0.264], [5.079, 5.091, 3.792]]}}, "structure_relaxed_by_dft": {"cubic_cell_side_angstrom": 10.616, "positions_angstrom": {"Mg": [[8.13, 1.525, 1.119], [2.51, 2.839, 3.224], [6.689, 6.879, 6.166], [7.949, 3.249, 9.51], [8.554, 6.431, 0.506], [2.447, 9.441, 5.918], [10.12, 4.058, 1.717], [9.676, 9.379, 10.229], [5.437, 4.855, 10.503], [8.435, 9.627, 5.39], [0.771, 7.053, 0.698], [7.472, 7.258, 3.513], [2.289, 2.937, 7.947], [5.127, 1.53, 8.726]], "N": [[1.11, 2.097, 4.429], [4.022, 3.547, 0.709], [1.463, 3.636, 9.768], [8.55, 3.278, 2.76], [0.587, 1.98, 7.21], [2.925, 9.972, 4.02], [1.38, 3.265, 1.641], [2.311, 5.822, 0.936], [9.538, 3.542, 5.599], [0.425, 10.009, 2.989]], "O": [[10.204, 5.455, 0.026], [1.505, 0.981, 10.596], [1.878, 7.643, 2.745], [8.371, 6.671, 5.042], [9.618, 3.913, 8.515], [6.608, 8.939, 5.782], [4.266, 0.858, 0.007], [4.732, 3.625, 4.561], [9.348, 8.456, 6.646], [3.207, 1.368, 8.479], [2.925, 9.472, 1.37], [8.461, 9.01, 3.476], [4.426, 7.409, 1.876], [7.144, 2.512, 4.865], [5.921, 4.603, 2.506], [3.064, 6.272, 6.801], [7.834, 9.327, 9.298], [0.209, 10.218, 8.522], [9.025, 10.431, 1.189], [8.791, 0.386, 7.202], [2.671, 9.596, 9.369], [4.121, 9.732, 6.682], [6.247, 1.944, 1.343], [0.432, 6.492, 5.711], [7.048, 6.935, 10.141], [7.424, 3.757, 7.328], [3.506, 5.466, 3.366], [9.798, 2.51, 0.319], [0.333, 10.396, 5.718], [1.556, 4.205, 6.256], [9.259, 1.088, 4.283], [7.808, 1.317, 9.548], [5.856, 8.166, 8.053], [5.927, 3.356, 9.155], [7.501, 4.376, 0.455], [5.646, 5.488, 7.17], [6.251, 0.105, 7.816], [5.117, 0.911, 4.656], [3.851, 1.518, 2.532], [9.751, 8.039, 1.326], [5.23, 9.872, 2.5], [0.526, 8.139, 9.781], [0.915, 5.749, 8.256], [8.185, 5.908, 2.319], [8.966, 5.887, 7.24], [5.827, 6.294, 4.462], [5.416, 8.993, 10.604], [3.928, 4.055, 7.83], [4.337, 6.14, 9.4], [5.394, 2.447, 6.759], [1.628, 8.351, 7.25]], "Si": [[2.856, 0.519, 9.794], [7.49, 4.438, 2.097], [1.34, 8.944, 8.666], [6.465, 8.277, 9.567], [5.595, 2.352, 5.155], [0.226, 4.727, 9.306], [1.496, 5.825, 6.729], [9.517, 6.988, 6.117], [4.111, 5.691, 7.913], [8.901, 4.279, 7.025], [4.514, 8.959, 1.34], [5.601, 9.408, 6.953], [0.558, 2.923, 5.815], [10.494, 0.496, 7.189], [2.011, 9.313, 2.788], [7.756, 0.165, 8.47], [4.275, 0.183, 3.477], [0.28, 0.631, 4.251], [2.472, 4.184, 0.614], [5.735, 3.85, 7.604], [3.048, 6.556, 2.211], [4.681, 2.06, 1.138], [9.519, 9.363, 2.308], [8.657, 2.672, 4.333], [0.795, 2.409, 0.271], [5.044, 5.076, 3.797]]}}, "run_times": ["melt and quench on the learned potential PET-MAD-S 1.6 (with VASP's single points, to correct its pressure), 6 runs (96 to 101 atoms): 5,746 to 6,539 s each on 4 vCPUs (AMD EPYC).", "r²SCAN+rVV10 relaxation in VASP, 6 runs (96 to 101 atoms): 214 to 347 s each on 16 vCPUs (AMD EPYC).", "r²SCAN response to a field in VASP, 4 runs (96 to 101 atoms): 395 to 880 s each on 16 vCPUs (AMD EPYC).", "r²SCAN+rVV10 force constants in VASP, 4 runs (96 to 101 atoms): 366 to 532 s each on 16 vCPUs (AMD EPYC).", "r²SCAN+rVV10 elastic constants in VASP, with no result: 824 s on 16 vCPUs (AMD EPYC).", "HSE06 levels in VASP, 4 runs (96 to 101 atoms): 97 to 117 s each on 16 vCPUs (AMD EPYC).", "r²SCAN optical spectrum in VASP, 4 runs (96 to 101 atoms): 344 to 535 s each on 16 vCPUs (AMD EPYC).", "r²SCAN+rVV10 elastic constants in VASP, 5 runs (96 to 98 atoms): 511 to 577 s each on 16 vCPUs (AMD EPYC)."]}